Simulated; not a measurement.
{"formula": "CeAcSbO2", "space_group": "I4mm", "property": "orbital make-up of the electronic states", "method": {"name": "r²SCAN, with Löwdin's projections of the states", "program": "our DFT code", "known_error": "In our tests on 61 crystals, our DFT code and VASP agreed within 0.05 eV on a centre and 1 point on a share nine times in ten, but another choice of orbitals often changes a share by 10 to 60% of itself, and typically moves a centre by 0.1 eV, or by 0.3 for an early metal's d and 0.7 for a metal's p."}, "notes": ["Our DFT code projects the states on free atoms' orbitals, made orthogonal by Löwdin's method, and our own script averages over energy, so counts and shares are approximate.", "A shell's centre is the mean energy of the middle 80% of its filled states, over all its element's atoms, and its marks are the means around their 10% and 90% points. Its count includes its share of the bonds, so a formally empty shell has one too.", "What a shell has below the lowest energy that is counted, as in the 2s bands of N, O and F, is left out, so its count can be short.", "Energies are from the Fermi level, and states are counted down to −12 eV, or −17 for Sb 5s. A shell may have gaps between its marks, so its centre is a mean and needn't be a level. Weight in a distant band can pull a mark far out, and the centre too.", "Densities of states are of both spins, and are converged to about 5%, except beside narrow peaks and in dips. Those at the Fermi level are averaged over about 0.1 eV, so beside a steep edge they take in its tail.", "The rest of the states lies in shells that aren't named, such as most elements' outer s, or in no orbital, as between the atoms. Most metals' empty p shells aren't projected on, so their neighbours' counts and shares take in part of that weight.", "The d shells of Ce and Ac are wide enough to take in part of the neighbours' states, so their weight in the filled states and at the Fermi level can be too high.", "The f shell of Ac is empty in the free atom, so its count is mixed in from other states, and its weight in the filled states and at the Fermi level depends much on the projection.", "These states are calculated without spin–orbit coupling, which would split Ce 4f and Sb 5p.", "The remaining notes are on the crystal's structure and ground state.", "r²SCAN leaves the 4f electron of trivalent Ce at the Fermi level, which can make an insulator a metal. A partly filled 4f shell has several states in r²SCAN, and a calculation can end in one that is up to 0.1 eV per atom above the lowest.", "Without a U, r²SCAN can turn an insulating oxide or halide with moments into a metal.", "r²SCAN can give a metal moments that are too large, or that the real one lacks, and can choose the wrong order."], "caution": "The crystal's structure or ground state is in some doubt; see the notes after the results.", "values": {"filled_shells": {"Ce 5d": {"electrons_per_atom": 1.5, "centre_eV": -4.08, "lower_mark_eV": -6.2, "upper_mark_eV": -1.2}, "Ce 4f": {"electrons_per_atom": 1.1, "centre_eV": -1.12, "lower_mark_eV": -4.3, "upper_mark_eV": -0.1}, "Ac 6d": {"electrons_per_atom": 1.4, "centre_eV": -3.9, "lower_mark_eV": -7.0, "upper_mark_eV": -1.2}, "Ac 5f": {"electrons_per_atom": 0.4, "centre_eV": -3.46, "lower_mark_eV": -6.5, "upper_mark_eV": -1.1}, "Sb 5s": {"electrons_per_atom": 1.6, "centre_eV": -8.61, "lower_mark_eV": -9.0, "upper_mark_eV": -7.4}, "Sb 5p": {"electrons_per_atom": 3.6, "centre_eV": -1.6, "lower_mark_eV": -2.8, "upper_mark_eV": -0.6}, "O 2p": {"electrons_per_atom": 4.6, "centre_eV": -4.38, "lower_mark_eV": -5.0, "upper_mark_eV": -3.4}}, "states_at_the_fermi_level_per_eV_per_atom": 0.5, "mean_states_per_eV_per_atom_in_ranges_from_the_fermi_level": {"−1.5 to 0 eV": 0.49, "−0.3 to 0 eV": 0.36, "0 to 0.3 eV": 0.46, "0 to 1.5 eV": 1.73}, "shares_at_the_fermi_level_percent": {"Ce 4f": 58, "Sb 5p": 28, "Ac 6d": 4, "Ce 5d": 3, "O 2p": 3, "Ac 5f": 1, "Sb 5s": 1, "the rest": 2}, "states_at_the_fermi_level_per_eV_per_atom_of_its_element": {"Ce 5d": 0.08, "Ce 4f": 1.44, "Ac 6d": 0.089, "Ac 5f": 0.036, "Sb 5s": 0.021, "Sb 5p": 0.7, "O 2p": 0.034}}, "structure": {"cell": {"a": 4.083, "c": 13.68}, "sites": [["Ce", "2a", 0, 0, 0], ["Ac", "2a", 0, 0, 0.3162], ["Sb", "2a", 0, 0, 0.6525], ["O", "4b", 0, 0.5, 0.4179]], "relaxed_in": "r²SCAN", "starting_structure": "a calculated one from the Alexandria database"}, "ground_state": {"method": "r²SCAN", "program": "our DFT code", "energy_above_hull_meV_per_atom": 9, "magnetic_order": "antiferromagnetic"}, "notes_on_the_results": {"notes": ["Within 1.5 eV of the Fermi level the density of states, per eV and atom and averaged over about 0.1 eV, is highest (4.46) at +1.10 eV. It stays above half of that from +0.98 to +1.38 eV. Within 1.5 eV of the Fermi level it is lowest (0.22) at −0.85 eV.", "The remaining notes are on the crystal's structure and ground state.", "In its magnetic order, a distortion strains the crystal by up to 0.4%, which is averaged out in the structure that is given."]}, "run_times": {"this_property": ["Our DFT code, r²SCAN single point with density of states (10 atoms, 405 k-points, 2,601-point k-mesh for the density of states, spin-polarised): 2.3 min on 16 vCPUs (AMD EPYC)."]}}